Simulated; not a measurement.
{"formula": "Ba8PdPtAg2", "space_group": "P2/m", "property": "plasma frequency and Fermi velocity", "method": {"name": "r²SCAN", "program": "The DFT code and BoltzTraP2 26.3.1", "known_error": "In our tests on 28 metals, its plasma frequencies missed the measured ones by 13% in the median and were mostly too high, most of all in the magnets Fe and FeSn, at 1.7 and 2.6 times the measured."}, "notes": ["BoltzTraP2 interpolated the bands from 792 irreducible k-points. The sums over the Fermi surface are at 300 K, without spin–orbit coupling. The plasma frequency is Drude's, unscreened. All electrons are taken to have one mean free path λ, which isn't calculated. Correlations that make electrons heavier are left out."], "values": {"plasma_frequency_eV": 1.95, "rms_fermi_velocity_1e5_m_per_s": 3.37, "resistivity_times_mean_free_path_1e-16_ohm_m2": 45.6, "lowest_plasma_frequency_eV": 1.72, "highest_plasma_frequency_eV": 2.16, "resistivity_times_mean_free_path_along_best_axis_1e-16_ohm_m2": 37.4, "resistivity_times_mean_free_path_along_worst_axis_1e-16_ohm_m2": 61.2}, "structure": {"cell": {"a": 7.695, "b": 9.561, "c": 7.833, "beta": 90.43}, "sites": [["Ba", "2m", 0.2692, 0, 0.3077], ["Ba", "2n", 0.2668, 0.5, 0.3046], ["Ba", "4o", 0.2096, 0.2534, 0.826], ["Pd", "1a", 0, 0, 0], ["Pt", "1b", 0, 0.5, 0], ["Ag", "2l", 0.5, 0.2509, 0.5]], "relaxed_in": "r²SCAN", "starting_structure": "a calculated one from the Alexandria database"}, "ground_state": {"method": "r²SCAN", "program": "dft", "energy_above_hull_meV_per_atom": 30, "magnetic_order": "none"}, "notes_on_the_results": {"notes": ["The plasma frequency is 2.16 eV at 13° from [101], 1.94 at 12° from [10−1] and 1.72 along b, with a root mean square of 1.95. On their own k-mesh, these sums have 0.61 states per eV and atom at the Fermi level.", "The resistivity times λ is 37.4 × 10⁻¹⁶ Ω m² at 10° from [101], 44.1 at 9° from [10−1] and 61.2 along b, with a harmonic mean of 45.6."]}, "run_times": {"this_property": ["r²SCAN single point with band energies, 7 runs (12 atoms, 90 k-points): from 20 s (bands at 48 k-points) to 1.8 min (bands at 320 k-points) on 16 vCPUs (AMD EPYC), summing to 6.0 min.", "BoltzTraP2, band interpolation and Boltzmann transport, 4 runs (12 atoms): from 3 s (7 bands, 292 irreducible k-points) to 6 s (7 bands, 792 irreducible k-points) on 4 vCPUs (AMD EPYC), summing to 17 s.", "Together these used 98 vCPU-minutes."]}}